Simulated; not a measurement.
{"formula": "LaYRh2", "space_group": "Amm2", "property": "relaxed structure and formation energy", "method": {"name": "r²SCAN", "program": "dft", "known_error": "On alloys and other crystals with few anions or none in our tests, it missed measured formation enthalpies by 0.05 eV per atom and volumes by 1.5% on average. Its competing phases and elements may have used any of our builds. Put on one zero, their energies agreed within 0.13 meV per atom in nine of ten, but about one magnetic run in fifty ended in another state."}, "notes": ["The hull is built from a list of measured and predicted phases of these elements, in the same method. Most of those were relaxed by a learned potential and then loosely by DFT, which in a few left the potential's cell as it was.", "In our tests the cohesive energies of 22 transition metals missed by 0.4 eV per atom on average, and a compound carries its elements' errors in proportion.", "The states at the Fermi level are averaged over about 0.1 eV.", "A label such as Rh1 counts that element's sites, in the structure's order.", "The formation energy is relative to double hcp La, hcp Y (ferromagnetic in r²SCAN, unlike the real metal; the moments lower that metal by about 40 meV per Y atom) and fcc Rh."], "structure": {"cell": {"a": 4.176, "b": 3.902, "c": 10.94}, "sites": [["La", "2a", 0, 0, 0], ["Y", "2b", 0.5, 0, 0.2816], ["Rh", "2a", 0, 0, 0.7328], ["Rh", "2b", 0.5, 0, 0.5602]], "relaxed_in": "r²SCAN", "before_relaxation": {"source": "a calculated one from the Alexandria database", "space_group": "Amm2", "cell": {"a": 4.227, "b": 3.914, "c": 10.928}, "sites": [["La", "2a", 0, 0, 0], ["Y", "2b", 0.5, 0, 0.2818], ["Rh", "2a", 0, 0, 0.7323], ["Rh", "2b", 0.5, 0, 0.5588]]}}, "values": {"formation_energy_eV_per_atom": -0.776, "energy_above_hull_meV_per_atom": 67, "cohesive_energy_eV_per_atom": 5.51, "band_gap_eV": 0.0, "states_at_fermi_level_per_eV_per_atom": 0.26, "unenhanced_sommerfeld_coefficient_mJ_per_K2_per_mol_of_atoms": 0.61, "density_g_per_cm3": 8.08, "volume_Å3_per_atom": 22.28, "magnetic_order": "none", "dimensions_of_bonding": 3, "is_polar": true, "nearest_neighbours_Å": {"Rh–Rh": 2.82, "Y–Rh": 2.91, "La–Rh": 2.92}, "neighbours": {"La": "7 Rh (1 at 2.92, 4 at 2.93 and 2 at 3.21 Å), 6 Y at 3.72 Å and 2 La at 3.90 Å", "Y": "7 Rh (4 at 2.91, 1 at 3.05 and 2 at 3.11 Å) and 6 La at 3.72 Å", "Rh1": "2 Rh at 2.82 Å, 4 Y at 2.91 Å and 3 La (1 at 2.92 and 2 at 3.21 Å)", "Rh2": "2 Rh at 2.82 Å, 4 La at 2.93 Å and 3 Y (1 at 3.05 and 2 at 3.11 Å)"}, "shortest_distances_of_other_pairs_Å": {"Y–Y": 3.9}, "lowest_mixture_of_other_formulas": [{"formula": "LaRh", "space_group": "P6_3/mmc", "share_of_atoms": 0.5, "formation_energy_eV_per_atom": -0.812, "structure_is_from": "Alexandria"}, {"formula": "YRh", "space_group": "Pm-3m", "share_of_atoms": 0.5, "formation_energy_eV_per_atom": -0.874, "structure_is_from": "the Materials Project"}], "energy_above_that_mixture_meV_per_atom": 67}, "notes_on_the_results": {"notes": ["DFT reaches this structure both by itself and after a learned potential has taken the relaxation's first steps. No distortion of lower symmetry was looked for, except any that an order of spins or orbitals brings, so the crystal may be unstable against one.", "Another structure of this formula, one built by analogy with a form of PmYRh₂, in space group Fm-3m, lies 48 meV per atom above the crystal.", "No lower state came from starting with parallel spins.", "It has no gap, as the valence and conduction bands overlap, by at least 0.59 eV."]}, "run_times": {"relaxation_and_ground_state": ["The learned potential PET-MAD, first guess at the structure, which DFT may not use (4 atoms): 10 s on 4 vCPUs (Intel Xeon).", "r²SCAN single point, 5 runs (4 atoms): from 7 s (420 k-points, light settings) to 14 s (420 k-points, spin-polarised, light settings) on 4 vCPUs (AMD EPYC), summing to 54 s.", "r²SCAN relaxation, 3 runs (4 atoms): from 9 s (200 k-points, 4 steps) to 21 s (420 k-points, 8 steps) on 4 vCPUs (AMD EPYC), summing to 43 s.", "r²SCAN relaxation (4 atoms, 2,352 k-points, 6 steps): 29 s on 16 vCPUs (AMD EPYC).", "r²SCAN single point with band energies, 3 runs (4 atoms, 480 k-points): from 10 s (bands at 11 k-points) to 18 s (bands at 375 k-points) on 4 vCPUs (AMD EPYC), summing to 40 s.", "r²SCAN single point with band energies (4 atoms, 480 k-points, bands at 1,350 k-points): 14 s on 16 vCPUs (AMD EPYC).", "Together these used 21 vCPU-minutes."]}}